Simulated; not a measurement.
{"formula": "V2O3", "space_group": "R-3c", "property": "sound speeds, the Debye temperature, and rough estimates of the thermal conductivity", "method": {"name": "Christoffel's equation for sound, starting from the crystal as relaxed in BLYP", "program": "dft", "run_in": "BLYP", "by_quantity": ["Debye temperature, longitudinal speed of sound, transverse speed of sound: BLYP, from the elastic constants"], "in_general": "The elastic constants, from strained cells in the ground state's own method, give the speeds and the Debye temperature. Cahill's model gives the conductivity of a glass, and Slack's formula a rough one for the crystal, with no scattering calculated and the anharmonicity guessed from Poisson's ratio. In our test on 51 measured crystals, with r²SCAN's elastic constants, Slack's was typically off by a factor of 2.6, either way. The ground state's own program gives the stresses. Our own scripts fit the elastic constants to them, and apply the published formulas.", "caveats": ["The ground state's runs didn't search the filling of the open d or f shell, so a state of lower energy, perhaps with a gap, may have been missed."]}, "values": {"longitudinal_sound_speed_of_a_polycrystal_in_km/s": 8.1, "shear_sound_speed_of_a_polycrystal_in_km/s": 4.39, "Debye_mean_of_the_sound_speeds_in_km/s": 4.87, "highest_sound_speed_in_any_direction_in_km/s": 8.61, "lowest_sound_speed_in_any_direction_in_km/s": 3.96, "acoustic_impedance_of_a_polycrystal_in_MRayl": 39.4, "Debye_temperature_from_the_elastic_constants_in_K": 668, "least_lattice_thermal_conductivity_at_300_K_by_Cahill's_model_in_W/(m_K)": 1.47, "lattice_thermal_conductivity_at_300_K_by_Slack's_formula_in_W/(m_K)": null}, "structure": {"cell": {"a": 4.971, "c": 14.352}, "sites": [["V", "12c", 0, 0, 0.1556], ["O", "18e", 0.3182, 0, 0.25]], "relaxed_in": "BLYP", "starting_structure": "a measured one from the Crystallography Open Database"}, "notes_on_the_results": {"notes": ["Sound, from the elastic constants by the DFT code's BLYP: in a polycrystal 8.10 km/s lengthwise and 4.39 in shear, from a bulk modulus of 194 GPa, a shear modulus of 93.7 GPa and a density of 4.86 g/cm³. Its acoustic impedance is 39.4 MRayl.", "The three waves' speeds in km/s are 7.73, 5.03 and 4.04 along a; 8.14, 4.93 and 4.93 along c. Over all directions they range from 3.96 to 8.61.", "Debye temperature: 668 K, from a mean speed of 4.87 km/s, which is over the single crystal's directions and weights the slowest waves most.", "Cahill's model gives 1.47 W/(m K) at 300 K for the conductivity that its lattice would have as a glass, which is roughly the least that it could have.", "In BLYP it is a metal, whose electrons carry and scatter heat, so Slack's estimate is left out."]}, "run_times": {"this_calculation": ["BLYP relaxation in a fixed cell for the elastic constants, 9 runs (20 atoms, 693 k-points, spin-polarised): from 2.6 min (5 steps) to 14 min (7 steps) on 16 vCPUs, summing to 59 min."]}}